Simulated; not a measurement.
{"formula": "Ni2AuTe3", "space_group": "P-3m1", "property": "relaxed structure and formation energy", "method": {"name": "r²SCAN", "program": "our DFT code", "known_error": "On compounds other than oxides and halides in our tests, it missed measured formation enthalpies by 0.06 eV per atom and volumes by 1.6% on average. Its competing phases and elements may have used any of our builds. Put on one zero, their energies agreed within 0.13 meV per atom in nine of ten, but about one magnetic run in fifty ended in another state."}, "notes": ["A learned potential took the relaxation's first steps, and DFT finished it. No distortion of lower symmetry was looked for, except any that an order of spins or orbitals brings, so the crystal may be unstable against one.", "The values with spin–orbit coupling rest on a further run, with no atom moved. All the others leave it out. In our tests on six compounds, our DFT code and VASP differed by 0.01 eV per atom on average in the coupling's effect on the formation energy.", "The hull is built from a list of measured and predicted phases of these elements, in the same method. Most of those were relaxed by a learned potential and then loosely by DFT, which in a few left the potential's cell as it was.", "In our tests the cohesive energies of 22 transition metals missed by 0.4 eV per atom on average, and a compound carries its elements' errors in proportion.", "The states at the Fermi level are averaged over about 0.1 eV.", "A label such as Ni1 counts that element's sites, in the structure's order.", "The formation energy is relative to ferromagnetic fcc Ni, fcc Au and trigonal Te.", "Our list of phases has no other structure of this formula, so none was compared."], "values": {"formation_energy_eV_per_atom": -0.106, "energy_above_hull_meV_per_atom": 79, "cohesive_energy_eV_per_atom": 3.36, "band_gap_eV": 0.0, "states_at_fermi_level_per_eV_per_atom": 0.33, "unenhanced_sommerfeld_coefficient_mJ_per_K2_per_mol_of_atoms": 0.79, "density_g_per_cm3": 8.99, "volume_Å3_per_atom": 21.46, "magnetic_order": "none", "formation_energy_with_spin_orbit_eV_per_atom": -0.092, "band_gap_with_spin_orbit_eV": 0.0, "states_at_fermi_level_with_spin_orbit_per_eV_per_atom": 0.34, "dimensions_of_bonding": 3, "is_polar": false, "nearest_neighbours_Å": {"Ni–Te": 2.48, "Ni–Au": 2.72}, "neighbours": {"Ni1": "6 Te at 2.61 Å [NiTe₆ octahedron, angles 81 to 99°]", "Ni2": "4 Te at 2.48 Å and 2 Au at 2.72 Å", "Au": "3 Ni at 2.72 Å and 3 Te at 3.11 Å [3 more Te at 3.53 Å]", "Te": "3 Ni (2 at 2.48 and 1 at 2.61 Å) and 1 Au at 3.11 Å"}, "shortest_distances_of_other_pairs_Å": {"Ni–Ni": 3.8}, "lowest_mixture_of_other_formulas": [{"formula": "Ni3Te4", "space_group": "Fd-3m", "share_of_atoms": 0.583, "formation_energy_eV_per_atom": -0.221, "structure_is_by_analogy": true}, {"formula": "NiTe2", "space_group": "P-3m1", "share_of_atoms": 0.25, "formation_energy_eV_per_atom": -0.225, "structure_is_from": "the Materials Project"}, {"formula": "Au", "share_of_atoms": 0.167}], "energy_above_that_mixture_meV_per_atom": 79}, "structure": {"cell": {"a": 7.603, "c": 5.146}, "sites": [["Ni", "1a", 0, 0, 0], ["Ni", "3e", 0.5, 0, 0], ["Au", "2d", "1/3", "2/3", 0.3114], ["Te", "6i", 0.1747, 0.8253, 0.7592]], "relaxed_in": "r²SCAN", "before_relaxation": {"source": "a calculated one from the Alexandria database", "space_group": "P-3m1", "cell": {"a": 7.658, "c": 5.13}, "sites": [["Ni", "1a", 0, 0, 0], ["Ni", "3e", 0.5, 0, 0], ["Au", "2d", "1/3", "2/3", 0.314], ["Te", "6i", 0.1744, 0.8256, 0.7568]]}}, "notes_on_the_results": {"notes": ["Through its 6 Te, Ni1 shares edges with 6 Ni, and corners with 6 Au. Through its 4 Te, Ni2 shares edges with 2 Ni and 2 Au, and corners with 4 Ni (Ni–Te–Ni 100°). Through its 3 Te, Au shares edges with 3 Ni, and corners with 3 Ni.", "No lower state came from starting with parallel spins."]}, "run_times": {"relaxation_and_ground_state": ["The learned potential PET-OMat, first guess at the structure, which DFT may not use (12 atoms): 12 s on 4 vCPUs (AMD EPYC).", "Our DFT code, r²SCAN single point, 4 runs (12 atoms): from 6 s (175 k-points, light settings) to 12 s (175 k-points, spin-polarised, light settings) on 4 vCPUs (AMD EPYC), summing to 39 s.", "Our DFT code, r²SCAN single point (12 atoms, 480 k-points): 13 s on 16 vCPUs (Intel Xeon).", "Our DFT code, r²SCAN relaxation (12 atoms, 180 k-points, 7 steps): 9 s on 16 vCPUs (AMD EPYC).", "Our DFT code, r²SCAN single point with band energies (12 atoms, 200 k-points, bands at 132 k-points): 21 s on 16 vCPUs (Intel Xeon).", "Our DFT code, r²SCAN single point with density of states (12 atoms, 72 k-points, 576-point k-mesh for the density of states): 11 s on 16 vCPUs (Intel Xeon).", "Our DFT code, r²SCAN+SOC single point with density of states (12 atoms, 72 k-points, 576-point k-mesh for the density of states): 30 s on 16 vCPUs (Intel Xeon).", "Together these used 26 vCPU-minutes."]}}